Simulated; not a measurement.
{"formula": "SrAgAs", "space_group": "P6_3/mmc", "property": "Seebeck coefficient against doping and temperature", "of": {"carriers": "electrons"}, "method": {"name": "Boltzmann equation at a constant relaxation time, on HSE06's bands with spin–orbit coupling, as our own script fitted them to its levels and r²SCAN's", "program": "The DFT code and BoltzTraP2 26.3.1", "known_error": "In our tests on five undoped semimetals at 300 K, it had the wrong sign in two, and missed the measured coefficients by 8 to 79 μV/K, while it gave another, Fe₂VAl, a false gap of about 1 eV. In later tests with the DFT code on ScAs and WSi₂, whose bands overlap by over 1 eV, it had the right signs, and missed their small coefficients by up to 7 μV/K. In our tests on 16 doped crystals with gaps under 1 eV in r²SCAN, it missed 66 measured coefficients by 20 μV/K in the median, and nine in ten by under 70."}, "notes": ["BoltzTraP2 interpolated the bands from 65 k-points that symmetry leaves distinct, and misses further points near the edges by about 8 meV.", "The undoped values hang on the gap, and the coefficient above all on the assumption that electrons and holes have the same relaxation time. At 300 K they hold only for a perfect crystal, since a real one's defects can outnumber so few carriers.", "Each mass is that of one parabolic band with as many electrons and the same conductivity or Seebeck coefficient. Those are of the electrons alone, and count the undoped crystal's own among them.", "The values without an axis are for grains of all orientations side by side.", "While one sign of carrier conducts, the coefficient depends on how the relaxation time changes with energy, and not on its length. The second set of values has scattering in proportion to the density of states, which in doped crystals missed measurements by more, nearly always falling short, and sometimes had the wrong sign.", "Doping only moves the Fermi level in the static crystal's bands, which is crude at 10²¹ per cm³. Phonon drag and polarons are left out, and whether the crystal can be so doped or so heated isn't calculated."], "caution": "Some of these results are doubtful; see the notes after them.", "values": {"net_doping_per_cm3": [1e+18, 1e+19, 1e+20, 1e+21], "seebeck_coefficient_microvolt_per_K": {"300 K": [-148, -49, -65, null], "600 K": [-236, -105, -113, null], "900 K": [-195, -190, -166, null]}, "seebeck_coefficient_with_scattering_by_density_of_states_microvolt_per_K": {"300 K": [-92, -8, 84, null], "600 K": [-165, -29, 60, null], "900 K": [-188, -73, 30, null]}, "seebeck_coefficient_by_axis_microvolt_per_K": {"a": {"300 K": [-147, -48, -66, null], "600 K": [-234, -104, -115, null], "900 K": [-193, -189, -167, null]}, "c": {"300 K": [-156, -55, -53, null], "600 K": [-248, -113, -94, null], "900 K": [-216, -195, -156, null]}}, "conductivity_over_relaxation_time_1e18_per_ohm_m_s": {"300 K": [0.49, 3.2, 13, null], "600 K": [0.41, 2.9, 12, null], "900 K": [0.47, 2.1, 10, null]}, "conductivity_over_relaxation_time_by_axis_1e18_per_ohm_m_s": {"a": {"300 K": [0.67, 4.3, 18, null], "600 K": [0.55, 3.9, 16, null], "900 K": [0.64, 2.9, 14, null]}, "c": {"300 K": [0.12, 0.93, 4.3, null], "600 K": [0.11, 0.85, 3.6, null], "900 K": [0.13, 0.62, 3.0, null]}}, "undoped_seebeck_coefficient_microvolt_per_K": {"300 K": -274, "600 K": -159, "900 K": -88}, "undoped_seebeck_coefficient_with_scattering_by_density_of_states_microvolt_per_K": {"300 K": -491, "600 K": -285, "900 K": -202}, "undoped_seebeck_coefficient_by_axis_microvolt_per_K": {"a": {"300 K": -267, "600 K": -157, "900 K": -85}, "c": {"300 K": -365, "600 K": -186, "900 K": -117}}, "undoped_conductivity_over_relaxation_time_1e18_per_ohm_m_s": {"300 K": 0.001, "600 K": 0.069, "900 K": 0.35}, "undoped_conductivity_over_relaxation_time_by_axis_1e18_per_ohm_m_s": {"a": {"300 K": 0.0014, "600 K": 0.094, "900 K": 0.48}, "c": {"300 K": 0.00023, "600 K": 0.018, "900 K": 0.095}}, "undoped_carriers_of_each_sign_per_cm3": {"300 K": 1300000000000000.0, "600 K": 1.2e+17, "900 K": 8.9e+17}, "fermi_level_above_the_conduction_band_bottom_eV": {"300 K": [0.05, 0.21, 0.48, null], "600 K": [0.0, 0.18, 0.43, null], "900 K": [-0.06, 0.12, 0.35, null]}, "conductivity_mass_in_electron_masses": {"300 K": [0.057, 0.089, 0.21, null], "600 K": [0.071, 0.099, 0.24, null], "900 K": [0.1, 0.13, 0.28, null]}, "seebeck_mass_in_electron_masses": {"300 K": [0.06, 0.076, 0.48, null], "600 K": [0.068, 0.089, 0.45, null], "900 K": [0.1, 0.14, 0.51, null]}, "highest_power_factor_over_relaxation_time_1e10_W_per_m_K2_s": {"300 K": 6.9, "600 K": 27, "900 K": 62}, "doping_at_that_power_factor_per_cm3": {"300 K": 1e+20, "600 K": 2e+20, "900 K": 4e+20}, "seebeck_coefficient_at_that_power_factor_microvolt_per_K": {"300 K": -67, "600 K": -117, "900 K": -158}, "with_a_coefficient_of_at_least_100_microvolt_per_K": {"highest_power_factor_over_relaxation_time_1e10_W_per_m_K2_s": {"300 K": 1.1}, "doping_at_that_power_factor_per_cm3": {"300 K": 1e+18}, "seebeck_coefficient_at_that_power_factor_microvolt_per_K": {"300 K": -140}}, "gap_of_these_bands_eV": 0.32}, "structure": {"cell": {"a": 4.537, "c": 8.379}, "sites": [["Sr", "2a", 0, 0, 0], ["Ag", "2c", "1/3", "2/3", 0.25], ["As", "2d", "1/3", "2/3", 0.75]], "relaxed_in": "r²SCAN", "starting_structure": "a measured one from the Crystallography Open Database"}, "ground_state": {"method": "r²SCAN", "program": "dft", "energy_above_hull_meV_per_atom": 0, "magnetic_order": "none"}, "notes_on_the_results": {"notes": ["The bands are r²SCAN's, corrected by a fit to HSE06's own levels at 45 k-points. Near the edges the fit misses a point that is left out of it by about 2 meV, on average.", "The bands have a gap of 0.32 eV, against a gap of 0.06 eV in r²SCAN with spin–orbit coupling. HSE06 was made self-consistent on a thin k-mesh, which can widen a narrow gap by about 0.05 eV.", "Within 0.3 eV of their bottom, the conduction bands have minima at Γ (one valley).", "The undoped crystal's own electrons and holes change the coefficient by 10 μV/K or more up to 10¹⁸ per cm³ at 900 K, and the second set's often at heavier doping and lower temperature too. Those values hang on the gap, and on giving electrons and holes the same relaxation time.", "A null Seebeck coefficient at one doping is where the Fermi level would lie over 0.5 eV beyond the gap, which wasn't calculated.", "The highest power factor is sought among the dopings of 10¹⁷ to 10²¹ per cm³ that give the coefficient the carriers' own sign, and leave the Fermi level within 0.5 eV of the gap. At 300, 600 and 900 K it is still rising at one of those limits. At 300 K its coefficient is under 100 μV/K in size, so the carriers' own conduction of heat would leave a poor thermoelectric.", "The remaining notes are on the crystal's structure and ground state.", "Learned potentials relaxed some other structures of this formula and put them higher, and DFT didn't calculate them, so one may still be lower.", "In r²SCAN, a gap as narrow as this crystal's is often half the real one, or less."]}, "run_times": {"this_property": ["r²SCAN+SOC single point with band energies, 2 runs (6 atoms, 196 k-points): 10 s (bands at 42 k-points) and 13 s (bands at 30 k-points) on 16 vCPUs (AMD EPYC).", "r²SCAN+SOC single point with band energies, 4 runs (6 atoms, 196 k-points): from 14 s (bands at 4 k-points) to 19 s (bands at 12 k-points) on 4 vCPUs (AMD EPYC), summing to 66 s.", "Gaussian-process model of a hybrid's correction to the bands, 3 runs: 1 to 2 s each on 4 vCPUs (Intel Xeon), summing to 4 s.", "HSE06+SOC single point with band energies, 2 runs (6 atoms, 32 k-points, light settings): 89 s (bands at 16 k-points) and 1.8 min (bands at 21 k-points) on 16 vCPUs (AMD EPYC).", "BoltzTraP2, band interpolation and Boltzmann transport (6 atoms, 6 bands, 65 irreducible k-points): 14 s on 4 vCPUs (Intel Xeon).", "BoltzTraP2, band interpolation and search for valleys (6 atoms, 6 bands, 65 irreducible k-points): 8 s on 4 vCPUs (Intel Xeon).", "Together these used 64 vCPU-minutes."]}}